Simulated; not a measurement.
{"formula": "AgInO2", "space_group": "R-3m", "property": "an insulator's gap by self-consistent GW, the same whatever the starting functional", "method": {"name": "QSGW, starting from the crystal as relaxed in r²SCAN", "program": "VASP 6.6.1; our DFT code", "as_run": ["QSGW, by VASP on top of our DFT code's G₀W₀, on the structure that r²SCAN relaxed in our DFT code, without spin–orbit coupling or phonons. Starting from HSE06, the levels and orbitals are iterated in both G and the screening."], "by_quantity": ["band gap, least direct gap: QSGW"], "in_general": "Quasiparticle self-consistent GW iterates the levels and orbitals until they reproduce themselves, so it doesn't depend on the starting functional. Its screening lacks the attraction between electrons and holes and is too weak, so its gaps were 0.55 eV wider than measured ones on average over 154 crystals (Großmann and colleagues, 2025). Spin–orbit coupling and phonons, which both narrow gaps, are left out. Our DFT code calculates the first step and VASP the further cycles. Our own scripts extrapolate the first step in plane waves and k-points, add the cycles' change, corrected for their coarse mesh, and interpolate onto denser bands."}, "notes": ["QSGW, by VASP on top of our DFT code's G₀W₀, on the structure that r²SCAN relaxed in our DFT code, without spin–orbit coupling or phonons. Starting from HSE06, the levels and orbitals are iterated in both G and the screening."], "structure": {"cell": {"a": 3.284, "c": 18.951}, "sites": [["Ag", "3a", 0, 0, 0], ["In", "3b", 0, 0, 0.5], ["O", "6c", 0, 0, 0.11]], "relaxed_in": "r²SCAN", "starting_structure": "a measured one from the Crystallography Open Database"}, "values": {"band_gap_by_QSGW_in_eV": 2.86, "least_direct_gap_by_QSGW_in_eV": 3.95}, "notes_on_the_results": {"notes": ["Band gap by QSGW: 2.86 eV, indirect, from a point near k = (0.25, 0.37, 1) to Γ. The least direct gap is 3.95 eV, at Γ. Here k is in the reciprocal axes of the conventional cell.", "Between the two edge states HSE06 gives a gap of 1.63 eV, one step of GW from it gives 2.28 and QSGW gives 2.86.", "Spin–orbit coupling changes r²SCAN's gap by under 0.02 eV, which isn't included."], "on_the_method": {"caveats": ["The numerical error is about ±0.13 eV, its largest part from the cycles' basis."], "uncertainty_of_the_calculation": {"band gap": "0.13 eV"}}}, "run_times": {"this_calculation": ["Our DFT code, G₀W₀@HSE06 quasiparticle energies with their ground state (4 atoms, 196 k-points, 156 bands, 100 eV screening cutoff): 20 s on 4 vCPUs (AMD EPYC).", "Our DFT code, G₀W₀@HSE06 quasiparticle energies with their ground state (4 atoms, 400 k-points, 156 bands, 100 eV screening cutoff): 16 s on 16 vCPUs (AMD EPYC).", "Our DFT code, G₀W₀@r²SCAN quasiparticle energies with their ground state, 4 runs (4 atoms, 16 k-points): from 3 s (156 bands, 100 eV screening cutoff) to 13 s (1,098 bands, 400 eV screening cutoff) on 4 vCPUs (AMD EPYC), summing to 27 s.", "Our DFT code, r²SCAN single point with band energies, 2 runs (4 atoms, 400 k-points): 4 s (bands at 69 k-points) and 4 s (bands at 2 k-points) on 4 vCPUs (AMD EPYC).", "Our DFT code, r²SCAN+SOC single point with band energies (4 atoms, 256 k-points, with a search for the band edges over many further k-points): 6 s on 4 vCPUs (AMD EPYC)."]}}